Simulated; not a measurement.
{"formula": "KAu4In2", "space_group": "I4/mcm", "property": "Bader charges", "method": {"name": "r²SCAN, with Bader's analysis of the density", "program": "our DFT code", "known_error": "In our tests on over 100 crystals, our DFT code's and VASP's mean charges of an element differed by 0.01 e in the median, and by about 0.3 e at most, in perchlorates, where our DFT code's match a calculation with all the electrons."}, "notes": ["A Bader charge is not an oxidation state: in a salt it's usually smaller, and in an alloy it also counts how the atoms share the space.", "Our own script averages the atoms' charges, and gives any maximum of the density on a bond between two like atoms of a non-metal or metalloid to those atoms.", "Electrons between the atoms, as in an electride, count as an atom's unless the density has a maximum there.", "The values leave out spin–orbit coupling."], "values": {"mean_charges_e": {"K": 0.77, "Au": -0.56, "In": 0.74}, "mean_basin_volumes_Å3": {"K": 21.0, "Au": 24.7, "In": 20.5}}, "structure": {"cell": {"a": 8.735, "c": 8.426}, "sites": [["K", "4a", 0, 0, 0.25], ["Au", "16l", 0.1512, 0.6512, 0.1651], ["In", "8h", 0.3553, 0.8553, 0]], "relaxed_in": "r²SCAN", "starting_structure": "a measured one from the Crystallography Open Database"}, "ground_state": {"method": "r²SCAN", "program": "our DFT code", "energy_above_hull_meV_per_atom": 0, "magnetic_order": "none"}, "run_times": {"this_property": ["Our DFT code, r²SCAN single point with Bader charges (14 atoms, 256 k-points): 35 s on 4 vCPUs (AMD EPYC)."]}}